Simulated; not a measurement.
{"formula": "CaHBr2", "space_group": "C2/m", "property": "band gap", "method": {"name": "HSE06, without phonons or spin–orbit coupling, but for the values that name the coupling", "program": "dft"}, "notes": ["HSE06's band edges were sought on its k-mesh, at points where the ground state's bands lie at or near their edges, and where its own levels pointed to a narrower gap. So a place that symmetry doesn't fix is usually taken from those bands, and is only rough.", "The change that spin–orbit coupling makes to the gap is from HSE06 made self-consistent with it.", "Coordinates of k are in the reciprocal axes of the conventional cell."], "caution": "The crystal's structure or ground state is in some doubt; see the notes after the results.", "structure": {"cell": {"a": 15.033, "b": 4.272, "c": 7.438, "beta": 117.42}, "sites": [["Ca", "4i", 0.2364, 0, 0.2383], ["H", "4i", 0.0014, 0, 0.9512], ["Br", "4i", 0.1411, 0, 0.7974], ["Br", "4i", 0.3679, 0, 0.6726]], "relaxed_in": "r²SCAN+rVV10", "starting_structure": "a calculated one from the Open Quantum Materials Database"}, "values": {"band_gap_eV": 6.13, "gap_type": "indirect", "valence_top_at": "near k = (0.19, 0.01, −0.23)", "conduction_bottom_at": "near k = (0.01, 0.46, −0.5)", "least_direct_gap_eV": 6.26, "least_direct_gap_at": "Γ", "band_gap_with_spin_orbit_eV": 6.02, "valence_top_with_spin_orbit_at": "Γ", "least_direct_gap_with_spin_orbit_eV": 6.14}, "ground_state": {"method": "r²SCAN+rVV10", "program": "dft", "energy_above_hull_meV_per_atom": 18, "band_gap_eV": 5.28, "magnetic_order": "none"}, "notes_on_the_results": {"notes": ["The remaining notes are on the crystal's structure and ground state.", "The crystal's relaxation moved far from the starting structure.", "The crystal's relaxation began in space group P-1 with 8 atoms in the primitive cell, and ended within 0.03 Å of the higher symmetry of space group C2/m."], "on_the_method": {"known_error": "In our tests on 19 halides to which it gave over 6 eV, HSE06 was 2 eV narrower than the measured gap on average."}}, "run_times": {"this_property": ["HSE06 single point with band energies, 2 runs (8 atoms): 9 s (24 k-points, bands at 7 k-points) and 17 s (45 k-points, bands at 10 k-points) on 16 vCPUs (Intel Xeon).", "r²SCAN+SOC single point with band energies (8 atoms, 36 k-points, with a search for the band edges over many further k-points): 12 s on 16 vCPUs (Intel Xeon).", "HSE06+SOC single point with band energies (8 atoms, 24 k-points, bands at 2 k-points): 65 s on 16 vCPUs (Intel Xeon).", "r²SCAN single point (8 atoms, 48 k-points): 6 s on 4 vCPUs (Intel Xeon).", "r²SCAN single point (8 atoms, 200 k-points): 8 s on 16 vCPUs (Intel Xeon).", "r²SCAN single point with band energies (8 atoms, 48 k-points, bands at 171 k-points): 8 s on 16 vCPUs (Intel Xeon).", "r²SCAN single point with band energies, 2 runs (8 atoms, 48 k-points): 6 s (bands at 15 k-points) and 7 s (bands at 46 k-points) on 4 vCPUs (Intel Xeon).", "Together these used 33 vCPU-minutes."]}}